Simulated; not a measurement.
{"formula": "InSnF7", "space_group": "P2_1/c", "property": "band gap under pressure", "method": {"name": "r²SCAN, from cells of slightly less and more volume with the shape and atoms relaxed, at 0 K", "program": "dft", "known_error": "In our tests of r²SCAN on nine mostly stiff crystals without moments, the gap's dE/d ln V was on average 1.0 eV from the measured one and its dE/dP 7 meV per GPa, though a soft crystal's error per GPa can be many times that."}, "notes": ["The slopes leave out spin–orbit coupling, which can change them.", "The remaining notes are on the crystal's structure and ground state.", "The gap of a halide in r²SCAN is typically 25 to 35% too narrow, by our tests."], "caution": "Some of these results are doubtful; see the notes after them.", "values": {"gap_slope_with_pressure_meV_per_GPa": null, "gap_slope_with_log_volume_eV": null, "least_direct_gap_slope_with_log_volume_eV": null, "hydrostatic_bulk_modulus_GPa": 55.2}, "structure": {"cell": {"a": 8.558, "b": 5.397, "c": 11.665, "beta": 117}, "sites": [["In", "4e", 0.1848, 0.2394, 0.2654], ["Sn", "4e", 0.2699, 0.738, 0.043], ["F", "4e", 0.0136, 0.7449, 0.9478], ["F", "4e", 0.0337, 0.5909, 0.7325], ["F", "4e", 0.26, 0.5368, 0.182], ["F", "4e", 0.2632, 0.0775, 0.4539], ["F", "4e", 0.2796, 0.0262, 0.1497], ["F", "4e", 0.2933, 0.5543, 0.4141], ["F", "4e", 0.4737, 0.2086, 0.3647]], "relaxed_in": "r²SCAN", "starting_structure": "a guess, made by putting other elements into another crystal's structure, and relaxing or resizing it with learned potentials"}, "ground_state": {"method": "r²SCAN", "program": "dft", "energy_above_hull_meV_per_atom": 0, "band_gap_eV": 4.29, "band_gap_with_spin_orbit_eV": 4.29, "magnetic_order": "none"}, "notes_on_the_results": {"notes": ["With 2% less and more volume (steps of 0.02 in ln V), and the shape and atoms relaxed, the pressure changes by +1.09 and −1.12 GPa, which is a bulk modulus of 55.2 GPa. Each 1% of volume changes a by 0.38%, b by 0.54% and c by 0.06%, and the angles too.", "The r²SCAN gap changes by +120 meV when squeezed and by −139 meV when stretched. Those make no single slope. The squeezed side alone gives a dE/d ln V of −6.00 eV and the stretched side −6.93, and neither counts as a result.", "The least direct gap changes by +120 meV when squeezed and by −139 meV when stretched. Those make no single slope. The squeezed side alone gives a dE/d ln V of −6.00 eV and the stretched side −6.93, and neither counts as a result."]}, "run_times": {"this_property": ["r²SCAN relaxation in a fixed cell, 7 runs (36 atoms, 96 k-points): from 40 s to 1.8 min (both of those: 5 steps) on 16 vCPUs, summing to 9.0 min.", "r²SCAN single point with band energies, 3 runs (36 atoms, 24 k-points): from 13 s (bands at 32 k-points) to 25 s (bands at 35 k-points) on 16 vCPUs, summing to 59 s.", "Together these used 2.7 vCPU-hours."]}}